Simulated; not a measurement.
{"material": "amorphous SiO₂/largely crystalline HfO₂ with an oxide layer of 50% Be and 50% Sn", "family": "dipole layers between amorphous silica and largely crystalline hafnia", "design": {"dopant": "Sn", "codopant": "Be", "share": 50}, "added_cations_1e14_per_cm2": {"Be": 3.63, "Sn": 3.63}, "method": "Learned potentials made this structure. NEP89 quenched the two films, and PET-MAD relaxed them, and then, with every mass set to 25 u, melted the middle of the stack at 5000 K, held it at 3200 K for 4.5 ps, cooled it to 1400 K in 9 ps and then to 100 K, and relaxed it. r²SCAN at 500 eV (PAW, Γ point, dipole correction) then relaxed it for up to 12 steps, towards 0.12 eV/Å. Atoms tagged 0 stayed where the potentials put them, and those tagged 2 moved as one body. The undoped stacks' and crystalline oxides' values were calculated beforehand in the DFT code, with the same PAW files. A threshold shift is the vacuum step of a blank, which is the same stack with a layer of HfO₂, less this stack's.", "check_against_measurements": "This method missed its check: for six elements, differences between mean shifts were 0.32 V off, where 0.25 was allowed and predicting no change gives 0.44. That supports a large change's direction, and not its size. The other quantities are unchecked. No measured shift was compared for Be. No measured shift was compared for Sn.", "limits": "There is no silicon channel, gate metal or fixed charge, and the layer was put at the interface by hand. The potentials have no explicit long-range electrostatics. PET-MAD's energies favour large dipoles more than r²SCAN's do, so it probably exaggerates differences between layers. The slab's free faces can set its gap. The melt's height is fixed by an assumed volume for each oxide, which the added thickness mostly repeats.", "note": "This is one small glass. Its step scatters from glass to glass by 0.6 to 1.2 V, depending on the layer, so only the mean of many is a prediction. A state's shares are as the DFT code divides it among the atoms, and another division would give other shares.", "zero_of_the_shifts": "The blank only adds HfO₂ to HfO₂, which should shift nothing, yet its vacuum step lies 0.26 ± 0.05 V from that of the stack with no layer, for an unknown cause. So the zero of these shifts is unsure by about that much, and those from the blank were mostly more negative than the measured ones.", "threshold_shift_of_all_cells_V": {"mean": -0.002, "standard_error": 0.074, "cells": 120, "mean_from_the_stack_with_no_layer": 0.257}, "r2SCAN": {"vacuum_step_hafnia_less_silica_eV": -1.492, "slab_gap_eV": 3.228, "highest_filled_state_shares": {"O": 0.96, "Si": 0.02, "Hf": 0.01, "Be": 0.0, "Sn": 0.0}, "lowest_empty_state_shares": {"O": 0.53, "Si": 0.0, "Hf": 0.12, "Be": 0.01, "Sn": 0.33}, "threshold_shift_V": -0.096, "largest_force_left_eV_per_angstrom": 0.086, "dopants": {"Be": {"effective_coordination_number": 2.71, "oxygen_bond_angstrom": 1.523, "share_of_its_oxygens_on_Si": 0.2, "share_of_its_oxygens_on_Hf": 0.4}, "Sn": {"effective_coordination_number": 4.99, "oxygen_bond_angstrom": 2.035, "share_of_its_oxygens_on_Si": 0.17, "share_of_its_oxygens_on_Hf": 0.67}}, "Si_O_Si_bridges": 43, "oxygens_on_one_Si": 10, "O_O_bonds": 0}, "structure_from_the_learned_potentials": {"cell_angstrom": [10.5, 10.5, 29.0], "elements": "O Si O O Si O O O O O O O Si Si O O Si Si O O Si O O O O O O Si Si O Si Si O Si Si Si O Si O O O Si Si O O O O O Si Si O O Si Si O O O O O O Si O O O O Si O O O O Si O O O O Hf O O Hf O O O O O O O Hf O O O O O O Hf O O O O Hf O O O Hf Hf O O Hf Hf O O O O O O O O Hf O Hf O Hf Hf O Hf O Hf O Hf O Hf Hf O Hf O O Hf O Hf Hf O O Hf O Hf Be Sn Sn O Sn Be Sn O O O Be Be O O O O O O O O", "tags": "11101010001001110000010010011111101100010101111100010010000101001011001012222211221111222121212211221211112221111112122212222121211121212221121111111111111111111111", "positions_angstrom": [[3.79, 2.019, 9.389], [2.298, 7.909, 12.489], [9.738, 1.186, 11.293], [10.174, 3.996, 5.478], [9.693, 4.352, 13.863], [6.128, 1.006, 5.956], [3.505, 1.631, 11.921], [4.032, 7.667, 8.58], [0.287, 7.834, 7.794], [8.171, 8.088, 8.144], [10.27, 8.833, 17.709], [9.475, 1.37, 5.87], [5.433, 10.312, 6.851], [3.938, 3.652, 9.576], [7.68, 9.705, 11.416], [9.547, 8.124, 14.597], [9.619, 8.668, 8.544], [2.504, 10.096, 7.112], [2.319, 4.42, 5.857], [2.261, 8.677, 6.31], [0.765, 8.012, 6.25], [7.052, 7.152, 10.215], [1.303, 0.606, 6.739], [10.314, 9.224, 5.639], [8.53, 7.399, 12.298], [5.412, 8.695, 6.533], [7.575, 3.194, 5.78], [2.298, 9.431, 15.143], [4.31, 1.069, 10.633], [2.977, 4.025, 10.833], [7.281, 8.1, 11.543], [8.84, 0.01, 10.583], [10.056, 3.808, 10.076], [4.936, 7.294, 7.276], [2.667, 3.047, 12.102], [10.117, 2.785, 11.376], [6.409, 2.52, 8.083], [6.594, 1.3, 9.144], [6.242, 6.45, 7.723], [5.381, 4.252, 10.014], [8.523, 5.543, 8.702], [9.85, 7.372, 13.224], [10.264, 0.127, 6.523], [8.121, 0.975, 9.495], [8.327, 4.463, 14.821], [2.75, 9.077, 13.581], [4.771, 7.226, 17.438], [5.866, 7.966, 12.241], [9.132, 2.937, 6.187], [0.816, 5.0, 6.111], [6.099, 10.469, 8.334], [0.677, 7.928, 12.49], [6.217, 2.586, 6.458], [9.75, 4.507, 8.576], [2.969, 6.516, 12.939], [9.269, 3.171, 7.791], [0.504, 5.069, 7.709], [4.152, 6.164, 6.399], [0.719, 6.55, 5.546], [4.313, 9.969, 10.418], [3.755, 4.588, 6.63], [2.671, 8.126, 10.898], [2.544, 9.824, 8.704], [3.454, 4.271, 8.193], [9.702, 9.151, 10.105], [7.463, 6.754, 8.716], [3.089, 3.72, 13.491], [5.888, 1.483, 10.591], [3.888, 0.28, 6.71], [4.923, 3.544, 6.131], [3.421, 8.823, 9.651], [9.679, 10.195, 7.986], [2.869, 2.582, 17.136], [2.762, 2.358, 21.502], [0.036, 2.349, 21.696], [4.166, 7.599, 21.992], [2.794, 0.601, 23.452], [8.046, 0.601, 23.453], [4.595, 3.93, 17.136], [7.846, 2.839, 18.572], [0.03, 5.846, 21.701], [8.04, 4.1, 23.467], [10.01, 4.023, 19.858], [5.345, 2.111, 17.854], [3.061, 5.116, 15.944], [9.171, 3.451, 12.585], [9.413, 4.096, 21.992], [2.79, 4.098, 23.462], [0.356, 0.594, 23.511], [10.186, 5.8, 13.452], [2.754, 5.844, 21.504], [7.245, 0.455, 19.276], [8.004, 5.844, 21.506], [5.511, 6.075, 19.256], [8.013, 2.36, 21.506], [0.037, 9.344, 21.693], [6.492, 1.413, 13.562], [1.127, 5.408, 17.55], [1.504, 2.349, 23.084], [8.043, 7.597, 23.457], [6.38, 4.992, 17.581], [5.602, 7.604, 23.522], [2.742, 6.768, 17.43], [0.691, 9.212, 19.366], [7.784, 0.026, 15.484], [9.243, 0.808, 17.366], [4.166, 4.1, 21.991], [6.755, 2.352, 23.089], [5.283, 9.348, 21.7], [4.616, 7.762, 19.951], [4.726, 0.608, 19.861], [7.243, 2.659, 16.09], [10.154, 0.552, 19.912], [3.791, 5.216, 18.461], [5.204, 6.97, 14.671], [0.352, 7.597, 23.516], [6.192, 2.218, 19.794], [5.606, 0.6, 23.514], [9.418, 7.595, 21.989], [5.599, 4.1, 23.52], [6.08, 9.318, 19.65], [4.172, 0.602, 21.988], [2.791, 7.597, 23.459], [6.75, 5.849, 23.092], [5.287, 2.353, 21.699], [1.417, 3.822, 16.352], [5.28, 5.852, 21.705], [7.284, 0.973, 17.186], [2.761, 9.347, 21.503], [9.569, 9.513, 16.007], [8.185, 4.26, 17.017], [7.804, 8.143, 16.743], [1.503, 9.344, 23.084], [10.128, 3.324, 17.263], [8.013, 9.347, 21.504], [0.047, 5.93, 19.248], [0.349, 4.096, 23.518], [9.423, 0.596, 21.986], [6.753, 9.349, 23.086], [5.49, 4.08, 19.948], [1.681, 7.363, 19.069], [1.499, 5.844, 23.088], [2.207, 10.304, 18.607], [3.683, 0.64, 17.702], [5.445, 8.134, 13.635], [6.709, 3.214, 14.154], [9.759, 2.169, 18.887], [1.086, 2.761, 12.019], [5.891, 8.276, 16.203], [5.811, 4.545, 11.347], [4.099, 5.355, 14.065], [0.836, 10.115, 15.275], [5.208, 4.038, 15.225], [5.607, 9.899, 17.577], [6.718, 0.128, 14.34], [8.152, 7.351, 18.038], [3.393, 10.399, 15.908], [2.345, 8.021, 15.983], [0.386, 3.682, 14.706], [9.757, 7.632, 19.937], [8.94, 5.96, 17.962], [7.015, 7.574, 19.114], [5.808, 9.364, 14.516], [5.899, 4.548, 12.808]]}, "structure_after_r2SCAN": {"cell_angstrom": [10.5, 10.5, 29.0], "elements": "O Si O O Si O O O O O O O Si Si O O Si Si O O Si O O O O O O Si Si O Si Si O Si Si Si O Si O O O Si Si O O O O O Si Si O O Si Si O O O O O O Si O O O O Si O O O O Si O O O O Hf O O Hf O O O O O O O Hf O O O O O O Hf O O O O Hf O O O Hf Hf O O Hf Hf O O O O O O O O Hf O Hf O Hf Hf O Hf O Hf O Hf O Hf Hf O Hf O O Hf O Hf Hf O O Hf O Hf Be Sn Sn O Sn Be Sn O O O Be Be O O O O O O O O", "tags": "11101010001001110000010010011111101100010101111100010010000101001011001012222211221111222121212211221211112221111112122212222121211121212221121111111111111111111111", "positions_angstrom": [[3.799, 1.999, 9.365], [2.266, 7.799, 12.434], [9.736, 1.128, 11.286], [10.174, 3.996, 5.478], [9.612, 4.244, 13.81], [6.128, 1.006, 5.956], [3.457, 1.565, 11.884], [4.032, 7.667, 8.58], [0.287, 7.834, 7.794], [8.171, 8.088, 8.144], [10.209, 8.651, 17.629], [9.475, 1.37, 5.87], [5.433, 10.312, 6.851], [3.946, 3.632, 9.564], [7.655, 9.664, 11.409], [9.553, 7.974, 14.552], [9.619, 8.668, 8.544], [2.504, 10.096, 7.112], [2.319, 4.42, 5.857], [2.261, 8.677, 6.31], [0.765, 8.012, 6.25], [7.016, 7.135, 10.197], [1.303, 0.606, 6.739], [10.314, 9.224, 5.639], [8.487, 7.341, 12.262], [5.412, 8.695, 6.533], [7.575, 3.194, 5.78], [2.237, 9.296, 15.094], [4.304, 1.04, 10.608], [2.989, 3.976, 10.834], [7.241, 8.062, 11.528], [8.82, -0.028, 10.583], [10.042, 3.792, 10.068], [4.936, 7.294, 7.276], [2.631, 2.979, 12.072], [10.087, 2.733, 11.336], [6.409, 2.52, 8.083], [6.594, 1.3, 9.144], [6.242, 6.45, 7.723], [5.384, 4.253, 9.981], [8.523, 5.543, 8.702], [9.82, 7.253, 13.159], [10.264, 0.127, 6.523], [8.112, 0.957, 9.505], [8.248, 4.35, 14.767], [2.695, 8.955, 13.538], [4.71, 7.043, 17.355], [5.821, 7.916, 12.205], [9.132, 2.937, 6.187], [0.816, 5.0, 6.111], [6.099, 10.469, 8.334], [0.647, 7.784, 12.412], [6.217, 2.586, 6.458], [9.75, 4.507, 8.576], [2.957, 6.409, 12.874], [9.269, 3.171, 7.791], [0.504, 5.069, 7.709], [4.152, 6.164, 6.399], [0.719, 6.55, 5.546], [4.318, 9.94, 10.407], [3.755, 4.588, 6.63], [2.666, 8.081, 10.869], [2.544, 9.824, 8.704], [3.454, 4.271, 8.193], [9.697, 9.13, 10.106], [7.463, 6.754, 8.716], [3.023, 3.615, 13.488], [5.879, 1.476, 10.589], [3.888, 0.28, 6.71], [4.923, 3.544, 6.131], [3.414, 8.808, 9.642], [9.679, 10.195, 7.986], [2.811, 2.418, 17.086], [2.725, 2.15, 21.421], [-0.0, 2.142, 21.616], [4.13, 7.392, 21.911], [2.758, 0.393, 23.372], [8.009, 0.394, 23.373], [4.543, 3.755, 17.089], [7.792, 2.654, 18.497], [-0.007, 5.638, 21.62], [8.003, 3.893, 23.387], [9.956, 3.827, 19.774], [5.305, 1.928, 17.77], [3.008, 4.973, 15.887], [9.097, 3.353, 12.531], [9.376, 3.889, 21.912], [2.754, 3.89, 23.382], [0.319, 0.387, 23.431], [10.115, 5.675, 13.367], [2.717, 5.636, 21.424], [7.186, 0.264, 19.203], [7.967, 5.636, 21.426], [5.457, 5.887, 19.182], [7.976, 2.152, 21.426], [0.0, 9.137, 21.612], [6.378, 1.295, 13.52], [1.079, 5.224, 17.484], [1.467, 2.141, 23.004], [8.006, 7.39, 23.377], [6.333, 4.807, 17.534], [5.565, 7.396, 23.441], [2.679, 6.599, 17.352], [0.628, 9.02, 19.282], [7.726, -0.126, 15.39], [9.174, 0.641, 17.298], [4.13, 3.893, 21.911], [6.718, 2.144, 23.008], [5.246, 9.141, 21.62], [4.57, 7.569, 19.872], [4.67, 0.414, 19.786], [7.208, 2.498, 16.012], [10.096, 0.36, 19.828], [3.737, 5.054, 18.394], [5.154, 6.849, 14.599], [0.315, 7.39, 23.436], [6.137, 2.024, 19.712], [5.569, 0.393, 23.434], [9.381, 7.388, 21.908], [5.562, 3.893, 23.44], [6.032, 9.123, 19.568], [4.135, 0.395, 21.908], [2.754, 7.389, 23.379], [6.713, 5.642, 23.012], [5.251, 2.145, 21.618], [1.372, 3.658, 16.276], [5.243, 5.644, 21.625], [7.217, 0.804, 17.094], [2.724, 9.14, 21.423], [9.526, 9.374, 15.94], [8.138, 4.093, 16.962], [7.74, 7.977, 16.651], [1.466, 9.137, 23.004], [10.078, 3.149, 17.183], [7.976, 9.14, 21.424], [-0.006, 5.747, 19.163], [0.312, 3.888, 23.438], [9.386, 0.389, 21.906], [6.716, 9.141, 23.006], [5.4, 3.873, 19.857], [1.623, 7.18, 19.001], [1.462, 5.637, 23.008], [2.14, 10.119, 18.522], [3.615, 0.481, 17.644], [5.35, 8.045, 13.584], [6.643, 3.089, 14.105], [9.712, 1.984, 18.8], [1.052, 2.722, 11.979], [5.826, 8.123, 16.139], [5.779, 4.533, 11.328], [4.054, 5.236, 14.026], [0.784, 10.001, 15.22], [5.155, 3.897, 15.185], [5.539, 9.719, 17.51], [6.632, -0.004, 14.272], [8.097, 7.176, 17.933], [3.334, 10.259, 15.852], [2.273, 7.883, 15.926], [0.296, 3.572, 14.656], [9.702, 7.436, 19.86], [8.899, 5.797, 17.866], [6.968, 7.391, 19.019], [5.705, 9.254, 14.484], [5.831, 4.456, 12.791]]}, "run_times": ["melt and quench of 2 cells with the learned potential PET-MAD, 64 runs (164 atoms): 2,167 to 7,486 s each on 4 vCPUs (AMD EPYC, Intel Xeon).", "r²SCAN relaxation, 128 runs (164 atoms): 135 to 988 s each on 16 vCPUs (AMD EPYC, Intel Xeon).", "HSE06 single point, 4 runs (164 atoms): 730 to 1,393 s each on 16 vCPUs (AMD EPYC, Intel Xeon)."]}